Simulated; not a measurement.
{"formula": "Cs3KTe2", "space_group": "P-4m2", "property": "orbital make-up of the electronic states", "method": {"name": "r²SCAN+rVV10, with Löwdin's projections of the states", "program": "our DFT code", "known_error": "In our tests on 61 crystals, our DFT code and VASP agreed within 0.05 eV on a centre and 1 point on a share nine times in ten, but another choice of orbitals often changes a share by 10 to 60% of itself, and typically moves a centre by 0.1 eV, or by 0.3 for an early metal's d and 0.7 for a metal's p."}, "notes": ["Our DFT code projects the states on free atoms' orbitals, made orthogonal by Löwdin's method, and our own script averages over energy, so counts and shares are approximate.", "A shell's centre is the mean energy of the middle 80% of its filled states, over all its element's atoms, and its marks are the means around their 10% and 90% points. Its count includes its share of the bonds, so a formally empty shell has one too.", "Energies are from the valence-band top, and states are counted down to −17 eV. A shell may have gaps between its marks, so its centre is a mean and needn't be a level. Weight in a distant band can pull a mark far out, and the centre too.", "The shares of the highest filled and the lowest empty state are means over any states that are degenerate with them. Those within 0.3 eV can differ, since a flatter band nearby can outweigh that state.", "The empty d shell of Cs isn't projected on, so the other atoms' shares take in part of that weight.", "These states are calculated without spin–orbit coupling, which would split Cs 5p and Te 5p.", "The remaining notes are on the crystal's structure and ground state.", "The gap in r²SCAN+rVV10 is typically 20 to 30% too narrow, by our tests.", "With spin–orbit coupling a gap in r²SCAN+rVV10 is usually too narrow, so it needn't be nearer the real one than the gap without."], "caution": "Some of these results are doubtful; see the notes after them.", "values": {"filled_shells": {"Cs 5p": {"electrons_per_atom": 6.0, "centre_eV": -8.52, "lower_mark_eV": -9.1, "upper_mark_eV": -8.0}, "K 3p": {"electrons_per_atom": 6.0, "centre_eV": -14.15, "lower_mark_eV": -14.2, "upper_mark_eV": -14.1}, "Te 5s": {"electrons_per_atom": 1.8, "centre_eV": -8.93, "lower_mark_eV": -9.5, "upper_mark_eV": -7.9}, "Te 5p": {"electrons_per_atom": 5.4, "centre_eV": -0.39, "lower_mark_eV": -0.7, "upper_mark_eV": -0.2}}, "shares_within_0.3_eV_of_the_valence_band_top_percent": {"Te 5p": 93, "the rest": 7}, "shares_within_0.3_eV_of_the_conduction_band_bottom_percent": {"Te 5s": 16, "Te 5p": 4, "the rest": 81}, "shares_of_the_highest_filled_state_percent": {"Te 5p": 95, "the rest": 5}, "shares_of_the_lowest_empty_state_percent": {"Te 5s": 17, "the rest": 83}}, "structure": {"cell": {"a": 6.16, "c": 8.698}, "sites": [["Cs", "1a", 0, 0, 0], ["Cs", "1b", 0.5, 0.5, 0], ["Cs", "1c", 0.5, 0.5, 0.5], ["K", "1d", 0, 0, 0.5], ["Te", "2g", 0, 0.5, 0.2611]], "relaxed_in": "r²SCAN+rVV10", "starting_structure": "a calculated one from the Open Quantum Materials Database"}, "ground_state": {"method": "r²SCAN+rVV10", "program": "our DFT code", "energy_above_hull_meV_per_atom": 56, "magnetic_order": "none"}, "notes_on_the_results": {"notes": ["The highest energy at which Cs 5p holds most of the states is −7.87 eV, and the next band begins 6.90 eV above that. The highest energy at which K 3p holds most of the states is −14.12 eV, and the next band begins 4.55 eV above that.", "The rest of the states lies in shells that aren't named, such as most elements' outer s, or in no orbital, as between the atoms. At the conduction-band bottom it is so large that the named shells are a poor description. Most metals' empty p shells aren't projected on, so their neighbours' counts and shares take in part of that weight."]}, "run_times": {"this_property": ["Our DFT code, r²SCAN+rVV10 single point with density of states (6 atoms, 48 k-points, 567-point k-mesh for the density of states): 17 s on 16 vCPUs (Intel Xeon)."]}}